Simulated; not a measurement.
{"formula": "K4Ti4OBr12", "space_group": "C2/m", "property": "magnetic ground state among collinear orders", "method": {"name": "r²SCAN+U+rVV10 (U = 1.4 eV on Ti)", "program": "dft", "known_error": "On oxides and halides with a U in our tests, it told rightly whether a magnet has a net moment or is an antiferromagnet in 158 of 184, missed measured ordered moments by 0.3 μB on average, and gave an order to 10 of 11 that really have none. Its competing phases and elements may have used any of our builds. Put on one zero, their energies agreed within 0.13 meV per atom in nine of ten, but about one magnetic run in fifty ended in another state."}, "notes": ["The moments are spins alone, and a site's is that within a sphere whose radius is about 0.4 of its atom's shortest bond.", "A label such as Ti2 counts that element's sites, in the structure's order.", "The crystal's structure is within 0.1 Å of space group I4/m.", "In our tests on five chlorides and bromides, the gap in r²SCAN with a U was up to 1.5 eV too narrow.", "A U can give moments to a compound with one d electron that really has none, as it does the metal SrVO₃, and VO₂, whose ions really pair."], "caution": "Some of these results are doubtful; see the notes after them.", "structure": {"cell": {"a": 18.14, "b": 7.374, "c": 12.804, "beta": 135.04}, "sites": [["K", "4i", 0.1864, 0, 0.7736], ["K", "4i", 0.4151, 0, 0.6001], ["Ti", "4i", 0.0346, 0, 0.1906], ["Ti", "4i", 0.1563, 0, 0.1264], ["O", "2a", 0, 0, 0], ["Br", "4i", 0.0618, 0, 0.419], ["Br", "4i", 0.356, 0, 0.291], ["Br", "8j", 0.1165, 0.2456, 0.9397], ["Br", "8j", 0.1805, 0.2451, 0.2994]], "relaxed_in": "r²SCAN+U+rVV10 (U = 1.4 eV on Ti)", "starting_structure": "a guess, made by putting other elements into another crystal's structure, and relaxing or resizing it with learned potentials"}, "values": {"magnetic_order": "antiferromagnetic", "kind_of_order_is_decided_in_this_method": true, "net_moment_μB_per_formula_unit": 0.0, "site_moments_μB": {"Ti2": [0.95, -0.95], "Ti1": [0.97, -0.97]}, "list_of_orders": [{"order": "spins opposed in none of the Ti1–Ti2 pairs at 2.82 Å, all at 3.02 Å, all of the Ti1–Ti1 pairs at 4.13 Å, all of the Ti2–Ti2 pairs at 4.14 Å and half at 7.01 Å", "energy_meV_per_magnetic_atom": -66}, {"order": "spins opposed in none of the Ti1–Ti2 pairs at 2.82 Å, all at 3.02 Å, all of the Ti1–Ti1 pairs at 4.13 Å, all of the Ti2–Ti2 pairs at 4.14 Å and none at 7.01 Å", "energy_meV_per_magnetic_atom": -66}, {"order": "spins opposed in none of the Ti1–Ti2 pairs at 2.82 Å, all at 3.02 Å, all of the Ti1–Ti1 pairs at 4.13 Å, all of the Ti2–Ti2 pairs at 4.14 Å and all at 7.01 Å", "energy_meV_per_magnetic_atom": -65}, {"order": "the ground state's order (spins opposed in all of the Ti1–Ti2 pairs at 2.82 Å, none at 3.02 Å, all of the Ti1–Ti1 pairs at 4.13 Å, all of the Ti2–Ti2 pairs at 4.14 Å and all at 7.01 Å)", "energy_meV_per_magnetic_atom": -22}, {"order": "parallel spins", "energy_meV_per_magnetic_atom": 0}]}, "ground_state": {"method": "r²SCAN+U+rVV10", "program": "dft", "energy_above_hull_meV_per_atom": 0}, "notes_on_the_results": {"notes": ["By their coarse meshes of k-points, the list's energies can be several meV off.", "Spins are parallel out to 2.85 Å, and opposed in all of the Ti1–Ti2 pairs at 2.93 Å and in all of the Ti2–Ti2 pairs at 4.08 Å. The spins form alternating (001) layers, 2.9 to 6.2 Å apart. The pairs that O bridges at over 140° are Ti–O–Ti at 4.08 Å (180°), all opposed.", "No state is clearly lower than this one, of those found from 23 collinear starts. The list's distances and energies, per Ti, are from rougher runs with fewer k-points, on the structure relaxed from parallel spins. With the two compared states relaxed and with the full k-points, this state lies 76 meV per Ti below parallel spins. The list leaves out further states, from −22 up.", "This order ends lower than in the list, after a relaxation that shifts atoms by up to 0.10 Å.", "The electrons with a U may settle in several states, and this is the lowest that a search found in this cell."]}}